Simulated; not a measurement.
{"formula": "PdAg4Au5", "space_group": "P-1", "property": "Mössbauer parameters", "of": {"nucleus": "197Au"}, "method": {"name": "r²SCAN", "program": "dft", "known_error": "Those of linear gold(I) were 11 to 38% too small, and those of square-planar gold(III) up to 1.9 mm/s off, most of all where the measured one is near zero."}, "notes": ["Spin–orbit coupling is left out, which can move the gradients at and beside Au. In our tests it moved some heavy elements' by next to nothing, and Bi's in Bi₂Se₃ by over half."], "caution": "Some of these results are doubtful; see the notes after them.", "structure": {"cell": {"a": 5.001, "b": 5.019, "c": 7.65, "alpha": 70.88, "beta": 70.91, "gamma": 80.5}, "sites": [["Pd", "1a", 0, 0, 0], ["Ag", "2i", 0.0994, 0.5018, 0.2981], ["Ag", "2i", 0.297, 0.4994, 0.9019], ["Au", "1h", 0.5, 0.5, 0.5], ["Au", "2i", 0.1982, 0.9989, 0.6039], ["Au", "2i", 0.4005, 0.0007, 0.1967]], "relaxed_in": "r²SCAN", "starting_structure": "a calculated one from the Alexandria database"}, "values": {"sites": {"Au1": {"isomer_shift_mm_per_s": null, "quadrupole_splitting_mm_per_s": -0.7, "Vzz_1e21_V_per_m2": -6.5, "asymmetry": 0.24, "Vzz_axis": "at 86° to its shortest bond (to Ag)"}, "Au2": {"isomer_shift_mm_per_s": null, "quadrupole_splitting_mm_per_s": 0.55, "Vzz_1e21_V_per_m2": 5.12, "asymmetry": 0.25, "Vzz_axis": "at 80° to its shortest bond (to Pd)"}, "Au3": {"isomer_shift_mm_per_s": null, "quadrupole_splitting_mm_per_s": 0.8, "Vzz_1e21_V_per_m2": 7.47, "asymmetry": 0.2, "Vzz_axis": "at 81° to its shortest bond (to Au)"}}}, "ground_state": {"method": "r²SCAN", "program": "dft", "energy_above_hull_meV_per_atom": 13, "magnetic_order": "none"}, "notes_on_the_results": {"notes": ["The parameters are for atoms at rest. Velocities are for the γ ray of 77.3 keV. The splitting has the sign of eQVzz, for the ground level's tabulated quadrupole moment Q of +547 mb (Stone, IAEA, INDC(NDS)-0833, 2021). A site's number counts its element's sites in the structure's order.", "At Au1 the isomer shift comes out as +0.54 mm/s.", "At Au2 the isomer shift comes out as +0.04 mm/s.", "At Au2, a coarser mesh of k-points changes the quadrupole splitting by 0.03 mm/s.", "At Au3 the isomer shift comes out as +0.26 mm/s.", "By Löwdin's projections in the DFT code, Au1's d orbitals hold 9.80 electrons, and dxy + dx²−y² − (dxz + dyz)/2 − dz² is +0.01, with z along the axis of Vzz; Au2's d orbitals hold 9.78 electrons, and dxy + dx²−y² − (dxz + dyz)/2 − dz² is −0.01, with z along the axis of Vzz; Au3's d orbitals hold 9.78 electrons, and dxy + dx²−y² − (dxz + dyz)/2 − dz² is −0.01, with z along the axis of Vzz. These counts move charge from anions to cations, so they compare only between sites with like neighbours, and to about 0.03 electron. A positive imbalance makes Vzz more positive, but uneven p orbitals, which aren't counted, often outweigh it.", "The isomer shift is against a source in Pt, from the density at the nucleus by a straight line that is fitted to the measured shifts of 12 sites. It misses those by nearly a fifth of their range, so the shift isn't given as a value.", "The remaining notes are on the crystal's structure and ground state.", "Another structure of this formula, one from Alexandria in space group P4/mmm, lies 8 meV per atom below the crystal."]}, "run_times": {"this_property": ["r²SCAN single point with electric field gradients (10 atoms, 2,560 k-points): 83 s on 16 vCPUs (Intel Xeon).", "r²SCAN single point with electric field gradients on a coarser k-mesh as a check (10 atoms, 1,120 k-points): 92 s on 16 vCPUs (Intel Xeon).", "r²SCAN single point (10 atoms, 540 k-points): 19 s on 16 vCPUs (AMD EPYC).", "Together these used 52 vCPU-minutes."]}}